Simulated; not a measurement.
{"formula": "FePd0.25Ni0.75", "space_group": "P4/mmm", "property": "random alloy", "of": {"alloy": "FePd1-xNix", "x": 0.75}, "method": {"name": "r²SCAN on a special quasirandom cell of 64 atoms, at 0 K and without the entropy of mixing", "program": "The DFT code, and icet 4.0 for the arrangement", "known_error": "We have no test on such alloys, and in our tests on six alloys of two metals, the mixing energy missed the measured or fitted one by 17 meV per atom on average, and by 48 in Cu–Au."}, "notes": ["The cell's spins were started in the ferromagnetic order that was found for FeNi, but any on Pd as they lie in FePd. No other start was tried, so a lower state may exist, and a real alloy's spins may be disordered. The mixing energy is taken from each end member's own lowest state, which for FePd is ferromagnetic.", "In our tests on metals, r²SCAN made strong magnets' moments 14% too large on average, and gave moments to many that have no magnetic order, which can also shift a mixing energy.", "The distances are means over each shared site's 12 nearest atoms.", "Our list of phases has no other structure of this formula, so none was compared.", "r²SCAN puts the magnetic metals Cr, Fe and Co too low in energy beside many of their compounds, so one that has been made can seem unstable, most of all where that element is among its competing phases. In our tests, the formation energies of CoSb, Co₂P, Zr₂Co, HfCo₂, FeGe, FeSi and Cr₃Si lay about 0.1 to 0.2 eV per atom above measured ones, but those of Pt's alloys with Cr or Fe (CrPt₃, FePt, FePt₃ and Fe₃Pt) lay about as far below."], "structure": {"cell": {"a": 2.558, "c": 3.614}, "sites": [["Fe", "1a", 0, 0, 0], [{"Pd": 0.25, "Ni": 0.75}, "1d", 0.5, 0.5, 0.5]], "relaxed_in": "r²SCAN", "starting_structure": "one between the relaxed FePd and FeNi, both begun in the structure of FePd, which is a calculated one from the Materials Project"}, "values": {"mixing_energy_meV_per_atom": 20.6, "interaction_parameter_eV_per_shared_site": 0.22, "formation_energy_eV_per_atom": -0.087, "net_spin_moment_μB_per_atom": 1.76, "mean_sizes_of_spin_moments_in_atomic_spheres_μB": {"Fe": 3.02, "Ni": 0.79, "Pd": 0.34}, "density_g_per_cm3": 8.88, "volume_Å3_per_atom": 11.82, "volume_above_vegards_law_percent": 0.6, "mean_nearest_neighbour_distances_Å": {"Fe–Pd": 2.6, "Fe–Ni": 2.54, "Pd–Pd": 2.66, "Pd–Ni": 2.58, "Ni–Ni": 2.53}}, "ground_state": {"method": "r²SCAN", "program": "dft", "energy_above_hull_meV_per_atom": 23}, "notes_on_the_results": {"notes": ["The mixing energy takes the end members on the cell's own k-points, and would be 21.0 meV per atom with them on their usual meshes. In our tests on small cells of metals, the k-points left errors of up to 4 meV per atom in the mixing energy.", "The structure is the supercell's average, in FePd's symmetry, and the atoms lie up to 0.13 Å from its sites. A learned potential took the relaxation's first steps, and DFT finished it.", "The formation energy is relative to ferromagnetic bcc Fe, ferromagnetic fcc Ni and fcc Pd (ferromagnetic in r²SCAN, unlike the real metal; the moments lower it by about 10 meV per atom)."]}, "run_times": {"this_property": ["r²SCAN single point, 34 runs: from 2 s (2 atoms, 2,592 k-points, light settings) to 1.9 min (8 atoms, 968 k-points, spin-polarised) on 4 vCPUs, summing to 11 min.", "r²SCAN single point, 4 runs (8 atoms, spin-polarised, light settings): from 16 s (896 k-points) to 45 s (1,024 k-points) on 16 vCPUs (AMD EPYC), summing to 2.0 min.", "r²SCAN single point (64 atoms, 144 k-points, spin-polarised): 78 min on 32 vCPUs (AMD EPYC).", "r²SCAN relaxation, 6 runs (spin-polarised): from 14 s (4 atoms, 686 k-points, 2 steps) to 1.7 min (4 atoms, 784 k-points, 7 steps) on 4 vCPUs, summing to 5.0 min.", "r²SCAN relaxation, 8 runs (spin-polarised): from 14 s (2 atoms, 7,514 k-points, 4 steps) to 4.0 h (64 atoms, 60 k-points, 6 steps) on 16 vCPUs, summing to 4.1 h.", "r²SCAN single point with band energies, 2 runs (2 atoms, spin-polarised): 30 s (7,514 k-points, bands at 603 k-points) and 81 s (8,788 k-points, bands at 748 k-points) on 4 vCPUs (AMD EPYC).", "The learned potential PET-OMat, first guess at the structure, which DFT may not use (2 atoms): 7 s on 4 vCPUs (Intel Xeon).", "r²SCAN relaxation, with its SCF unconverged (4 atoms, 864 k-points, spin-polarised, 3 steps): 3.1 min on 4 vCPUs (AMD EPYC).", "r²SCAN relaxation, unconverged (4 atoms, 864 k-points, spin-polarised, 40 steps): 14 min on 16 vCPUs (AMD EPYC).", "The learned potential PET-OMat, relaxations of the shaken end members, with the choice of their supercell (64 atoms): 23 s on 4 vCPUs (AMD EPYC).", "icet and the learned potential PET-OMat, search for a special quasirandom structure, and its relaxation to start DFT from (64 atoms): 25 s on 4 vCPUs (AMD EPYC).", "Together these used 113 vCPU-hours.", "Its runs, timed or not, include those on its pure end members."]}}